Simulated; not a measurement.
{"formula": "MgPd5", "space_group": "Cmmm", "property": "optical response and colour of a metal", "method": {"name": "r²SCAN", "program": "dft", "known_error": "In our tests on 21 metals, its reflectance near 633 nm missed the measured one by 4 percentage points in the median, but by 19 to 28 in copper, TiN and AuAl₂, and in an earlier test by 38 in VN."}, "notes": ["The spectrum is that of independent particles, without local fields or spin–orbit coupling. The free electrons' damping isn't calculated, but taken as 0.1 eV. The transitions between bands are smeared by 0.1 eV, and their lifetimes, which would smooth peaks and dips, are left out.", "A reflectance is a flat surface's at normal incidence, and the colour is that of its mirror reflection in daylight. They and ε are means over polarisations. The film is free-standing and has that mean ε, and the sunlight is AM1.5G. The sphere is far smaller than the wavelength, and a value for a range is a mean over photon energy.", "The lowest plasmon is taken as the first energy at which ε₁ rises through zero with an ε₂ under 2, or under 5 if that zero is sharp. The strongest peak of energy loss can lie far higher."], "caution": "The crystal's structure or ground state is in some doubt; see the notes after the results.", "values": {"unscreened_plasma_energy_of_free_electrons_eV": 4.88, "least_unscreened_plasma_energy_over_polarisations_eV": 4.19, "polarisation_of_plasmon_and_onset": "along a", "lowest_plasmon_eV": 7.24, "interband_onset_eV": null, "reflectance_percent": {"450 nm": 61, "550 nm": 64, "633 nm": 68, "650 nm": 68}, "permittivity_at_633_nm": {"ε1": -12, "ε2": 18}, "interband_ε2": {"0.5 eV": 92, "0.75 eV": 56, "1 eV": 50, "1.25 eV": 35, "1.5 eV": 27, "2 eV": 17, "3 eV": 9.8, "5 eV": 5.0}, "plasmonic_quality_−ε1/ε2_at_633_nm": 0.66, "colour_CIELAB": {"L*": 84, "a*": 0, "b*": 3, "C*": 3}, "sunlight_absorbed_by_an_opaque_piece_percent": 30, "daylight_through_a_10_nm_film_percent": 25, "width_of_hyperbolic_range_eV": 0.0, "absorption_of_a_small_sphere_in_water_um2_per_um3": {"400 to 700 nm": 18, "700 to 1350 nm": 3.6}, "mean_interband_ε2_from_800_to_2500_nm": 48}, "structure": {"cell": {"a": 3.868, "b": 11.887, "c": 3.93}, "sites": [["Mg", "2a", 0, 0, 0], ["Pd", "2c", 0.5, 0, 0.5], ["Pd", "4i", 0, 0.3341, 0], ["Pd", "4j", 0, 0.1666, 0.5]], "relaxed_in": "r²SCAN", "starting_structure": "a calculated one from the Alexandria database"}, "ground_state": {"method": "r²SCAN", "program": "dft", "energy_above_hull_meV_per_atom": 0, "magnetic_order": "none"}, "notes_on_the_results": {"notes": ["The free electrons' plasma energy is 4.88 eV (5.3 along a, 4.2 along b and 5.0 along c). The plasmon is given for light polarised along a, where the crystal conducts best. With the transitions between bands, the lowest plasmon lies at 7.24 eV, where that polarisation's ε₁ rises through zero and ε₂, with the free electrons' part, is 2.0. By axis, the lowest plasmons are: 7.24 eV along a, 7.43 eV along b and 7.21 eV along c.", "For light polarised along a, the ε₂ of the transitions between bands is already over 1 at 0.3 eV, the lowest energy that is looked at, so no onset is given. A clear window, in which it stays under 1 just above the plasmon, is looked for only where the plasmon lies under 5 eV.", "At 633 nm, depending on the polarisation, it reflects 69% along a, 65% along b and 69% along c, a contrast of 4 points.", "The absorption of a small sphere of it in water has no strong, clear peak between 0.5 and 5 eV, but rises to 104 μm² per μm³ by 5 eV. The sphere's plasmon needs ε₁ near −3.5 and a small ε₂.", "From 7.21 eV to 7.43 eV, ε₁ is negative for one polarisation and positive for another. But to count as hyperbolic it has to be larger in size than ε₂ in both, and no such range is 0.05 eV wide. Within that stretch it comes nearest at 7.29 eV, where ε is 0.05 + 2.0i along a, −0.16 + 1.9i along b and 0.17 + 1.9i along c.", "The remaining notes are on the crystal's structure and ground state.", "Learned potentials relaxed some other structures of this formula and put them higher, and DFT didn't calculate them, so one may still be lower."]}, "run_times": {"this_property": ["r²SCAN single point with independent-particle optics (6 atoms, 648 k-points, 324-point k-mesh for the optics, 106 bands, k·p interpolation between the k-points): 82 s on 4 vCPUs (AMD EPYC)."]}}